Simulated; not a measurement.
{"formula": "Ba8Sn2Bi", "space_group": "C2/m", "property": "magnetic moments under pressure", "method": {"name": "r²SCAN, from cells of slightly less and more volume with the shape and atoms relaxed, at 0 K", "program": "dft", "known_error": "In our tests of r²SCAN on three strongly magnetic metals, the net moment's fall with pressure was within 12% of the measured one in two of them, but three times too small in YFe₂, and in 29 crystals whose d ln m/d ln V was 1 or more, another meta-GGA found no magnetic order in half, and typically differed by a factor of two in the rest."}, "notes": ["The values leave out spin–orbit coupling."], "caution": "The crystal's structure or ground state is in some doubt; see the notes after the results.", "values": {"log_moment_slope_with_log_volume": 0.43, "hydrostatic_bulk_modulus_GPa": 15.9}, "structure": {"cell": {"a": 23.699, "b": 5.74, "c": 8.127, "beta": 104.76}, "sites": [["Ba", "4i", 0.0944, 0, 0.4426], ["Ba", "4i", 0.1672, 0, 0.9903], ["Ba", "4i", 0.2765, 0, 0.6665], ["Ba", "4i", 0.4618, 0, 0.2003], ["Sn", "4i", 0.3184, 0, 0.2683], ["Bi", "2a", 0, 0, 0]], "relaxed_in": "r²SCAN", "starting_structure": "a calculated one from the Alexandria database"}, "ground_state": {"method": "r²SCAN", "program": "dft", "energy_above_hull_meV_per_atom": 59, "magnetic_order": "antiferromagnetic"}, "notes_on_the_results": {"notes": ["With 2% less and more volume (steps of 0.02 in ln V), and the shape and atoms relaxed, in the same magnetic order, the pressure changes by +0.33 and −0.31 GPa, which is a bulk modulus of 15.9 GPa. Each 1% of volume changes a by 0.49%, b by 0.13% and c by 0.35%, and the angles too.", "The integral of the spin density's size, which is 0.33 μB per atom, changes by −0.88% when squeezed and by +0.84% when stretched, so d ln m/d ln V is 0.43.", "The remaining notes are on the crystal's structure and ground state.", "DFT often gives a metal weak moments that the real one lacks, so this one's may not be real."]}, "run_times": {"this_property": ["r²SCAN relaxation in a fixed cell, 9 runs (22 atoms, 108 k-points, spin-polarised): from 2.0 min (1 step) to 5.4 min (4 steps) on 16 vCPUs, summing to 34 min."]}}